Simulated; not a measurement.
{"material": "W(110) on WO₃(−101) (monoclinic tungsten trioxide structure)", "family": "metal films on ceramics with which they would react", "design": {"metal": "W(110)", "substrate": "WO3(-101)"}, "interface": "W(110) on WO₃(−101) (monoclinic tungsten trioxide structure)", "metal_structure": "bcc", "model": "A clean film on a clean face, at 0 K. It is strained to a common cell with at least six of its atoms to a layer, and never to a smaller one or a multiple of that, even where the two lattices match, so it usually meets the face at many different sites. The work of adhesion is the work to part them, or twice the metal's surface energy if that is less. The contact angle follows from it by the Young–Dupré equation.", "method": "r²SCAN+rVV10 with PAW at 450 eV, in the DFT code. The learned potential PET-MAD searched for the face's reconstruction and the film's placing, and DFT relaxed the lowest that it found, with the ceramic's lower half held and the film's outer layers rigid. There is no dipole correction. Each material's crystal and surface energy, and an insulator's band edges, were calculated once beforehand, and aren't among this design's timed runs.", "check_against_measurements": {"summary": "This method failed its check. On 45 pairs that would react, changes in the work of adhesion were 1.3 J/m² from those of liquid drops, mostly read at second hand, where 0.45 was allowed and predicting none gives 0.94. Under half of the large changes had the right sign. The drops' works were divided by 0.78, for temperature. A real drop lies on the products of its reaction, while this film lies on the unreacted crystal. The angle was not scored, and the height and any barrier are unchecked.", "properties": {}}, "warnings": ["A barrier below about 1 eV may be no barrier at all, since r²SCAN's Fermi level stops near its own conduction edge, which lies up to 0.8 eV below HSE06's.", "There is no Hubbard U, and no spin unless the metal is a magnet, so electrons that pass to the oxide's cations are poorly described."], "caution": "Some of these results are doubtful; see the notes after them.", "work_of_adhesion_J_per_m2": 1.34, "work_to_part_J_per_m2": 1.34, "work_to_part_before_sides_relax_J_per_m2": 2.7, "work_to_part_by_PET_MAD_J_per_m2": 1.06, "given_back_as_sides_relax_J_per_m2": {"film": 0.07, "ceramic": 1.29}, "contact_angle_degrees": 131, "metal_surface_energy_J_per_m2": 3.91, "ceramic_surface_energy_mean_of_both_faces_J_per_m2": 0.78, "first_layer_above_highest_ceramic_atom_angstrom": 1.39, "first_layer_to_nearest_ceramic_atom": {"W–W": {"least_angstrom": 3.59, "mean_angstrom": 4.16, "film_atoms": 16, "film_atoms_near_the_least": 9, "near_means_within_angstrom": 0.35}, "W–O": {"least_angstrom": 2.06, "mean_angstrom": 2.78, "film_atoms": 16, "film_atoms_near_the_least": 9, "near_means_within_angstrom": 0.35}}, "in_the_top_angstrom_of_a_cell_of_the_bare_face": "2 O", "area_angstrom2": 113.3, "film_principal_strains": [0.0438, -0.0403], "angle_as_laid_between_film_shortest_in_plane_bond_and_face_shortest_repeat_degrees": 45.7, "k_mesh": [3, 3, 1], "electron_barrier_with_HSE06_edges_eV": -0.05, "ceramic_HSE06_gap_on_its_mesh_eV": 3.1, "barrier_range_over_the_middle_atoms_eV": 0.82, "barrier_definition": "The bulk's HSE06 conduction edge, lined up on the electrostatic potential at the slab's middle atoms, less the slab's r²SCAN+rVV10 Fermi level. The range is the span of those atoms' line-ups. That span is between single sites of a thin, relaxed slab, and isn't the mean's error. In 173 test designs the innermost atoms alone moved the mean by at most about 0.25 eV.", "bulk_HSE06_and_r2SCAN_edges_seconds_on_16_CPUs": 1172, "crystals": ["WO₃ is indexed in P21/c, with a = 7.277 Å, b = 7.432 Å, c = 10.402 Å, β = 132.9°, as DFT relaxed it. It started from the Crystallography Open Database's entry 2106382, which PET-MAD relaxed first."], "structure_relaxed_by_PET_MAD": {"cell_angstrom": [[-7.619, 7.432, 0.0], [-7.619, -7.432, 0.0], [0.0, 0.0, 35.903]], "elements": ["W", "W", "W", "W", "O", "O", "O", "O", "O", "O", "O", "O", "O", "O", "O", "O", "O", "O", "O", "O", "O", "O", "O", "O", "O", "O", "O", "O", "W", "W", "W", "W", "W", "W", "W", "W", "O", "O", "O", "O", "O", "O", "O", "O", "O", "O", "O", "O", "O", "O", "O", "O", "O", "O", "O", "O", "O", "O", "O", "O", "W", "W", "W", "W", "W", "W", "W", "W", "O", "O", "O", "O", "O", "O", "O", "O", "O", "O", "O", "O", "O", "O", "O", "O", "O", "O", "O", "O", "O", "O", "O", "O", "W", "W", "W", "W", "W", "W", "W", "W", "O", "O", "O", "O", "O", "O", "O", "O", "O", "O", "O", "O", "O", "O", "O", "O", "O", "O", "O", "O", "O", "O", "O", "O", "W", "W", "W", "W", "W", "W", "W", "W", "W", "W", "W", "W", "W", "W", "W", "W", "W", "W", "W", "W", "W", "W", "W", "W", "W", "W", "W", "W", "W", "W", "W", "W", "W", "W", "W", "W", "W", "W", "W", "W", "W", "W", "W", "W", "W", "W", "W", "W", "W", "W", "W", "W", "W", "W", "W", "W", "W", "W", "W", "W", "W", "W", "W", "W", "W", "W", "W", "W"], "positions_angstrom": [[-10.818, -3.649, 7.18], [-10.818, 3.783, 7.18], [-3.421, 0.087, 7.182], [-11.04, 0.087, 7.182], [-10.7, -1.817, 7.352], [-3.081, -1.817, 7.352], [-11.168, 0.102, 5.5], [-3.549, 0.102, 5.5], [-10.736, 3.643, 5.501], [-10.736, -3.789, 5.501], [-3.531, 1.896, 7.521], [-11.15, 1.896, 7.521], [-4.948, 3.947, 8.006], [-4.948, -3.485, 8.006], [-12.684, -0.242, 8.013], [-5.064, -0.242, 8.013], [-1.636, 0.184, 7.977], [-9.256, 0.184, 7.977], [-9.154, -3.916, 8.002], [-9.154, 3.516, 8.002], [-9.336, -1.934, 9.701], [-9.336, 5.498, 9.701], [-7.039, 3.962, 9.605], [-7.039, -3.47, 9.605], [-7.199, -0.379, 9.626], [-14.818, -0.379, 9.626], [-5.478, 1.789, 9.605], [-13.097, 1.789, 9.605], [-9.236, -0.148, 9.821], [-1.616, -0.148, 9.821], [-5.035, 3.512, 9.832], [-5.035, -3.921, 9.832], [-13.09, -0.205, 9.907], [-5.47, -0.205, 9.907], [-8.735, -3.848, 9.886], [-8.735, 3.585, 9.886], [-12.616, -1.916, 10.19], [-4.997, -1.916, 10.19], [-10.899, -4.053, 10.058], [-10.899, 3.38, 10.058], [-10.971, 0.192, 10.033], [-3.351, 0.192, 10.033], [-8.686, -5.637, 10.076], [-8.686, 1.796, 10.076], [-8.792, -0.272, 11.707], [-1.172, -0.272, 11.707], [-8.776, -3.454, 11.703], [-8.776, 3.978, 11.703], [-5.533, 3.433, 11.713], [-5.533, -3.999, 11.713], [-5.512, 0.277, 11.705], [-13.131, 0.277, 11.705], [-12.62, -1.792, 13.18], [-5.001, -1.792, 13.18], [-3.254, 0.377, 13.228], [-10.873, 0.377, 13.228], [-10.969, -3.924, 13.229], [-10.969, 3.508, 13.229], [-8.666, -5.502, 13.272], [-8.666, 1.931, 13.272], [-5.446, 3.93, 13.497], [-5.446, -3.503, 13.497], [-1.131, 0.16, 13.502], [-8.751, 0.16, 13.502], [-9.283, -3.557, 13.569], [-9.283, 3.876, 13.569], [-4.968, 0.214, 13.574], [-12.588, 0.214, 13.574], [-9.35, -1.781, 13.812], [-9.347, 5.648, 13.826], [-14.682, -0.178, 13.889], [-7.06, -0.176, 13.881], [-7.157, 4.074, 13.884], [-7.156, -3.359, 13.883], [-5.384, 1.932, 13.911], [-13.004, 1.932, 13.911], [-4.846, 4.023, 15.445], [-4.832, -3.402, 15.421], [-12.485, -0.231, 15.444], [-4.856, -0.229, 15.443], [-1.723, 0.281, 15.413], [-9.283, 0.257, 15.467], [-9.257, -3.894, 15.472], [-9.271, 3.489, 15.447], [-9.008, -1.84, 17.272], [-9.017, 5.597, 17.175], [-7.036, 3.759, 16.986], [-7.023, -3.671, 17.001], [-7.093, -0.007, 17.013], [-14.74, -0.012, 16.951], [-5.144, 1.882, 17.135], [-12.765, 1.877, 17.096], [-9.186, 0.032, 17.25], [-1.566, 0.032, 17.172], [-4.957, 3.746, 17.215], [-4.95, -3.691, 17.183], [-12.965, -0.011, 17.204], [-5.317, -0.016, 17.207], [-8.796, -3.725, 17.245], [-8.809, 3.707, 17.198], [-12.81, -1.826, 17.606], [-5.186, -1.85, 17.608], [-10.836, -3.716, 17.645], [-10.83, 3.718, 17.618], [-10.932, 0.048, 17.648], [-3.297, 0.03, 17.634], [-8.914, -5.574, 17.53], [-8.909, 1.887, 17.581], [-8.565, -0.07, 19.268], [-0.942, -0.087, 19.263], [-8.416, -3.695, 19.288], [-8.471, 3.965, 19.253], [-5.62, 3.575, 19.242], [-5.528, -4.025, 19.224], [-5.592, 0.285, 19.23], [-13.418, 0.3, 19.217], [-6.798, 5.649, 20.5], [-6.814, -1.85, 20.168], [-15.292, -0.236, 22.296], [-6.98, -0.116, 22.1], [-7.208, 3.848, 22.255], [-6.532, -3.442, 22.118], [-7.211, -5.58, 20.874], [-7.25, 1.918, 20.526], [-7.051, 3.748, 20.282], [-6.904, -3.72, 20.271], [-14.801, 0.038, 20.321], [-7.058, 0.014, 20.217], [-15.34, 4.606, 23.729], [-12.895, 3.315, 23.677], [-10.521, 1.964, 23.77], [-15.812, 7.963, 23.71], [-17.197, 2.831, 23.815], [-14.737, 1.333, 23.681], [-12.328, 0.056, 23.795], [-17.636, 6.104, 23.796], [-19.097, 1.022, 23.788], [-16.818, -0.399, 23.733], [-14.206, -1.75, 23.61], [-19.491, 4.276, 23.796], [-13.352, 6.701, 23.705], [-18.641, -2.23, 23.781], [-16.335, -3.629, 23.74], [-21.426, 2.564, 23.711], [-15.518, 6.358, 25.91], [-13.16, 4.961, 25.897], [-10.78, 3.57, 25.95], [-8.382, 2.179, 25.912], [-17.42, 4.492, 25.963], [-15.038, 3.098, 25.917], [-12.675, 1.717, 25.927], [-10.278, 0.324, 25.957], [-19.34, 2.63, 25.958], [-16.941, 1.229, 25.931], [-14.575, -0.155, 25.889], [-12.197, -1.545, 25.945], [-21.252, 0.783, 25.905], [-18.873, -0.619, 25.958], [-16.473, -2.007, 25.897], [-14.101, -3.398, 25.899], [-15.291, 4.726, 28.168], [-12.91, 3.333, 28.168], [-10.528, 1.939, 28.168], [-15.767, 7.978, 28.168], [-17.196, 2.868, 28.168], [-14.814, 1.475, 28.168], [-12.433, 0.081, 28.168], [-17.672, 6.12, 28.168], [-19.1, 1.01, 28.168], [-16.719, -0.384, 28.168], [-14.338, -1.777, 28.168], [-19.576, 4.262, 28.168], [-13.386, 6.584, 28.168], [-18.624, -2.242, 28.168], [-16.243, -3.635, 28.168], [-21.481, 2.404, 28.168], [-15.529, 6.352, 30.403], [-13.148, 4.959, 30.403], [-10.767, 3.565, 30.403], [-8.386, 2.172, 30.403], [-17.434, 4.494, 30.403], [-15.052, 3.1, 30.403], [-12.671, 1.707, 30.403], [-10.29, 0.313, 30.403], [-19.338, 2.636, 30.403], [-16.957, 1.242, 30.403], [-14.576, -0.151, 30.403], [-12.195, -1.545, 30.403], [-21.243, 0.778, 30.403], [-18.862, -0.616, 30.403], [-16.481, -2.009, 30.403], [-14.1, -3.403, 30.403]]}, "structure_relaxed_by_DFT": {"cell_angstrom": [[-7.619, 7.432, 0.0], [-7.619, -7.432, 0.0], [0.0, 0.0, 35.903]], "elements": ["W", "W", "W", "W", "O", "O", "O", "O", "O", "O", "O", "O", "O", "O", "O", "O", "O", "O", "O", "O", "O", "O", "O", "O", "O", "O", "O", "O", "W", "W", "W", "W", "W", "W", "W", "W", "O", "O", "O", "O", "O", "O", "O", "O", "O", "O", "O", "O", "O", "O", "O", "O", "O", "O", "O", "O", "O", "O", "O", "O", "W", "W", "W", "W", "W", "W", "W", "W", "O", "O", "O", "O", "O", "O", "O", "O", "O", "O", "O", "O", "O", "O", "O", "O", "O", "O", "O", "O", "O", "O", "O", "O", "W", "W", "W", "W", "W", "W", "W", "W", "O", "O", "O", "O", "O", "O", "O", "O", "O", "O", "O", "O", "O", "O", "O", "O", "O", "O", "O", "O", "O", "O", "O", "O", "W", "W", "W", "W", "W", "W", "W", "W", "W", "W", "W", "W", "W", "W", "W", "W", "W", "W", "W", "W", "W", "W", "W", "W", "W", "W", "W", "W", "W", "W", "W", "W", "W", "W", "W", "W", "W", "W", "W", "W", "W", "W", "W", "W", "W", "W", "W", "W", "W", "W", "W", "W", "W", "W", "W", "W", "W", "W", "W", "W", "W", "W", "W", "W", "W", "W", "W", "W"], "positions_angstrom": [[-10.818, -3.649, 7.18], [-10.818, 3.783, 7.18], [-3.421, 0.087, 7.182], [-11.04, 0.087, 7.182], [-10.7, -1.817, 7.352], [-3.081, -1.817, 7.352], [-11.168, 0.102, 5.5], [-3.549, 0.102, 5.5], [-10.736, 3.643, 5.501], [-10.736, -3.789, 5.501], [-3.531, 1.896, 7.521], [-11.15, 1.896, 7.521], [-4.948, 3.947, 8.006], [-4.948, -3.485, 8.006], [-12.684, -0.242, 8.013], [-5.064, -0.242, 8.013], [-1.636, 0.184, 7.977], [-9.256, 0.184, 7.977], [-9.154, -3.916, 8.002], [-9.154, 3.516, 8.002], [-9.336, -1.934, 9.701], [-9.336, 5.498, 9.701], [-7.039, 3.962, 9.605], [-7.039, -3.47, 9.605], [-7.199, -0.379, 9.626], [-14.818, -0.379, 9.626], [-5.478, 1.789, 9.605], [-13.097, 1.789, 9.605], [-9.236, -0.148, 9.821], [-1.616, -0.148, 9.821], [-5.035, 3.512, 9.832], [-5.035, -3.921, 9.832], [-13.09, -0.205, 9.907], [-5.47, -0.205, 9.907], [-8.735, -3.848, 9.886], [-8.735, 3.585, 9.886], [-12.616, -1.916, 10.19], [-4.997, -1.916, 10.19], [-10.899, -4.053, 10.058], [-10.899, 3.38, 10.058], [-10.971, 0.192, 10.033], [-3.351, 0.192, 10.033], [-8.686, -5.637, 10.076], [-8.686, 1.796, 10.076], [-8.792, -0.272, 11.707], [-1.172, -0.272, 11.707], [-8.776, -3.454, 11.703], [-8.776, 3.978, 11.703], [-5.533, 3.433, 11.713], [-5.533, -3.999, 11.713], [-5.512, 0.277, 11.705], [-13.131, 0.277, 11.705], [-12.62, -1.792, 13.18], [-5.001, -1.792, 13.18], [-3.254, 0.377, 13.228], [-10.873, 0.377, 13.228], [-10.969, -3.924, 13.229], [-10.969, 3.508, 13.229], [-8.666, -5.502, 13.272], [-8.666, 1.931, 13.272], [-5.446, 3.93, 13.497], [-5.446, -3.503, 13.497], [-1.131, 0.16, 13.502], [-8.751, 0.16, 13.502], [-9.283, -3.557, 13.569], [-9.283, 3.876, 13.569], [-4.968, 0.214, 13.574], [-12.588, 0.214, 13.574], [-9.353, -1.772, 13.766], [-9.348, 5.659, 13.784], [-14.68, -0.19, 13.875], [-7.056, -0.19, 13.861], [-7.163, 4.08, 13.864], [-7.16, -3.35, 13.865], [-5.403, 1.937, 13.882], [-13.022, 1.94, 13.882], [-4.846, 4.035, 15.394], [-4.829, -3.384, 15.387], [-12.466, -0.231, 15.397], [-4.826, -0.24, 15.397], [-1.733, 0.29, 15.377], [-9.293, 0.266, 15.415], [-9.277, -3.89, 15.424], [-9.299, 3.502, 15.409], [-9.144, -1.837, 17.175], [-9.155, 5.602, 17.087], [-7.045, 3.867, 16.935], [-7.037, -3.563, 16.964], [-7.102, -0.099, 16.961], [-14.747, -0.108, 16.914], [-5.216, 1.884, 16.99], [-12.839, 1.885, 16.961], [-9.235, 0.042, 17.238], [-1.607, 0.044, 17.165], [-4.934, 3.74, 17.198], [-4.925, -3.698, 17.176], [-12.99, 0.0, 17.179], [-5.346, -0.001, 17.177], [-8.787, -3.701, 17.225], [-8.795, 3.731, 17.176], [-12.7, -1.818, 17.523], [-5.081, -1.84, 17.54], [-10.836, -3.815, 17.658], [-10.83, 3.622, 17.654], [-10.96, 0.158, 17.666], [-3.314, 0.145, 17.664], [-8.831, -5.57, 17.419], [-8.838, 1.893, 17.452], [-8.598, -0.053, 19.18], [-0.911, -0.098, 19.181], [-8.477, -3.681, 19.234], [-8.462, 3.981, 19.199], [-5.634, 3.551, 19.132], [-5.584, -4.04, 19.129], [-5.617, 0.317, 19.159], [-13.402, 0.33, 19.145], [-6.739, 5.65, 20.422], [-6.827, -1.841, 20.041], [-15.288, -0.244, 22.223], [-6.979, -0.149, 22.022], [-7.189, 3.899, 22.204], [-6.491, -3.423, 22.032], [-7.226, -5.572, 20.808], [-7.273, 1.922, 20.486], [-7.036, 3.753, 20.224], [-6.948, -3.705, 20.206], [-14.778, 0.039, 20.263], [-7.084, 0.025, 20.145], [-15.31, 4.642, 23.614], [-12.87, 3.31, 23.57], [-10.504, 1.953, 23.638], [-15.789, 7.979, 23.595], [-17.18, 2.873, 23.65], [-14.771, 1.416, 23.582], [-12.336, 0.045, 23.646], [-17.603, 6.098, 23.628], [-19.118, 1.07, 23.652], [-16.802, -0.367, 23.623], [-14.251, -1.743, 23.525], [-19.52, 4.302, 23.652], [-13.346, 6.691, 23.605], [-18.641, -2.199, 23.661], [-16.32, -3.615, 23.633], [-21.45, 2.524, 23.611], [-15.525, 6.376, 25.79], [-13.153, 4.973, 25.788], [-10.779, 3.583, 25.821], [-8.389, 2.196, 25.795], [-17.425, 4.505, 25.819], [-15.032, 3.117, 25.787], [-12.664, 1.725, 25.799], [-10.283, 0.334, 25.818], [-19.334, 2.64, 25.82], [-16.945, 1.251, 25.799], [-14.567, -0.128, 25.762], [-12.191, -1.529, 25.803], [-21.242, 0.792, 25.792], [-18.868, -0.606, 25.832], [-16.468, -1.99, 25.777], [-14.093, -3.384, 25.779], [-15.29, 4.741, 28.046], [-12.909, 3.348, 28.046], [-10.528, 1.954, 28.046], [-15.766, 7.993, 28.046], [-17.195, 2.883, 28.046], [-14.814, 1.489, 28.046], [-12.433, 0.096, 28.046], [-17.671, 6.135, 28.046], [-19.1, 1.025, 28.046], [-16.719, -0.369, 28.046], [-14.338, -1.762, 28.046], [-19.576, 4.277, 28.046], [-13.385, 6.599, 28.046], [-18.624, -2.227, 28.046], [-16.242, -3.62, 28.046], [-21.481, 2.418, 28.046], [-15.528, 6.367, 30.282], [-13.147, 4.973, 30.282], [-10.766, 3.58, 30.282], [-8.385, 2.186, 30.282], [-17.433, 4.509, 30.282], [-15.052, 3.115, 30.282], [-12.671, 1.722, 30.282], [-10.29, 0.328, 30.282], [-19.338, 2.651, 30.282], [-16.957, 1.257, 30.282], [-14.576, -0.136, 30.282], [-12.195, -1.53, 30.282], [-21.243, 0.793, 30.282], [-18.862, -0.601, 30.282], [-16.481, -1.994, 30.282], [-14.1, -3.388, 30.282]]}, "notes_on_the_results": {"known_limit": "The size of a negative barrier is unsure. Such a value says only that this method finds no barrier, with r²SCAN+rVV10's Fermi level above even HSE06's bulk conduction edge. Electrons can then enter the ceramic and bend its bands over 1 to 3 nm, so the value depends on the depth at which it's read, which here is the middle of a thin slab. On TiO₂ and titanates, and less so on NaTaO₃ and WO₃, a negative value may come more from the line-up than from bending, as it depends on which atoms place the edge. Which atoms place the edge correctly wasn't established.", "warnings": ["The ceramic's top, from which the height is taken, is at its highest O, and 0.65 Å above the bare face's. Of the atoms in its outer 1 Å, 5 of 5 O have risen by 0.45 to 1.10 Å.", "By PET-MAD's energies of known phases, these two would react, by 0.04 eV an atom. This is their contact before any new phase has grown."]}, "run_times": ["search of a film's placings with PET-MAD (192 atoms): 226 s on 16 vCPUs (AMD EPYC).", "r²SCAN+rVV10 relaxation of a slab, 6 runs (64 to 192 atoms): 75 to 2,560 s each on 16 vCPUs (AMD EPYC, Intel Xeon).", "r²SCAN+rVV10 levels of a slab (192 atoms): 323 s on 16 vCPUs (Intel Xeon)."]}